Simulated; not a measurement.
{"formula": "C20H32Ag2N6O6P2", "space_group": "P-1", "property": "band gap", "method": {"name": "HSE06, without phonons or spin–orbit coupling, but for the values that name the coupling", "program": "dft", "known_error": "In our tests on 80 compounds of Cu or Ag, HSE06 missed the measured gap by 0.35 eV on average, and was usually too narrow."}, "notes": ["Coordinates of k are in the reciprocal axes of the conventional cell."], "values": {"band_gap_eV": 3.58, "gap_type": "direct", "valence_top_at": "zone-boundary point k = (0, 0.5, 0)", "conduction_bottom_at": "zone-boundary point k = (0, 0.5, 0)", "least_direct_gap_eV": 3.58, "band_gap_with_spin_orbit_eV": 3.58}, "structure": {"cell": {"a": 6.958, "b": 9.715, "c": 10.101, "alpha": 95.13, "beta": 108.65, "gamma": 107.25}, "sites": [["Ag", "2i", 0.0375, 0.4082, 0.3537], ["C", "2i", 0.0518, 0.8791, 0.4566], ["C", "2i", 0.1096, 0.7496, 0.412], ["C", "2i", 0.1601, 0.1381, 0.5557], ["C", "2i", 0.172, 0.1359, 0.1724], ["C", "2i", 0.2113, 0.0184, 0.5125], ["C", "2i", 0.2666, 0.4055, 0.0866], ["C", "2i", 0.3089, 0.1867, 0.982], ["C", "2i", 0.3799, 0.6114, 0.872], ["C", "2i", 0.458, 0.8413, 0.7966], ["C", "2i", 0.464, 0.6271, 0.6556], ["P", "2i", 0.2446, 0.3334, 0.2466], ["O", "2i", 0.0112, 0.3762, 0.5828], ["O", "2i", 0.2516, 0.803, 0.1022], ["O", "2i", 0.2696, 0.7713, 0.3756], ["N", "2i", 0.3174, 0.1093, 0.1025], ["N", "2i", 0.36, 0.6808, 0.7456], ["N", "2i", 0.3991, 0.3462, 0.0276], ["H", "2i", 0.007, 0.0963, 0.0942], ["H", "2i", 0.1037, 0.3755, 0.0068], ["H", "2i", 0.1406, 0.1551, 0.9106], ["H", "2i", 0.1763, 0.0743, 0.2583], ["H", "2i", 0.2644, 0.7956, 0.2003], ["H", "2i", 0.2689, 0.906, 0.0971], ["H", "2i", 0.2854, 0.2454, 0.6003], ["H", "2i", 0.2861, 0.6473, 0.9272], ["H", "2i", 0.3394, 0.5256, 0.1164], ["H", "2i", 0.3141, 0.4922, 0.8354], ["H", "2i", 0.3767, 0.0337, 0.5232], ["H", "2i", 0.3621, 0.8756, 0.8514], ["H", "2i", 0.4036, 0.1532, 0.9259], ["H", "2i", 0.3829, 0.5082, 0.6186], ["H", "2i", 0.4419, 0.6774, 0.5616], ["H", "2i", 0.4524, 0.8946, 0.7053]], "relaxed_in": "r²SCAN+rVV10", "starting_structure": "a measured one from the Crystallography Open Database"}, "ground_state": {"method": "r²SCAN+rVV10", "program": "dft", "energy_above_hull_meV_per_atom": 270, "band_gap_eV": 2.59, "magnetic_order": "none"}, "notes_on_the_results": {"notes": ["The conduction bands are as low at the zone-boundary point k = (0, 0.5, −0.5), to within 0.01 eV.", "Spin–orbit coupling doesn't change the gap in r²SCAN on this structure, and so is taken not to change HSE06's."]}, "run_times": {"this_property": ["HSE06 single point with band energies (68 atoms, 18 k-points, bands at 6 k-points): 45 s on 32 vCPUs (AMD EPYC).", "r²SCAN single point, 2 runs (68 atoms): 13 s (18 k-points) and 28 s (72 k-points) on 16 vCPUs (AMD EPYC).", "r²SCAN single point with band energies, 2 runs (68 atoms, 18 k-points): 12 s (bands at 14 k-points) and 38 s (bands at 78 k-points) on 16 vCPUs (AMD EPYC).", "r²SCAN+SOC single point with band energies (68 atoms, 18 k-points, with a search for the band edges over many further k-points): 39 s on 16 vCPUs (AMD EPYC).", "Together these used 59 vCPU-minutes.", "Of these, the runs added for a study of the band edges with spin–orbit coupling (methods run: r²SCAN, r²SCAN+SOC) used 35 vCPU-minutes.", "A calculation may also rest on runs that weren't added for it."]}}